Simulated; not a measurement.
{"formula": "Sb10Se3", "space_group": "R-3m", "property": "relaxed structure and formation energy", "method": {"name": "r²SCAN+rVV10", "program": "dft", "known_error": "On layered crystals in our tests, it missed measured formation enthalpies by 0.08 eV per atom and volumes by 1.9% on average. Its competing phases and elements may have used one too. Put on one zero, their energies agreed within 0.13 meV per atom in nine of ten, but about one magnetic run in fifty ended in another state."}, "notes": ["A learned potential took the relaxation's first steps, and DFT finished it. No distortion of lower symmetry was looked for, except any that an order of spins or orbitals brings, so the crystal may be unstable against one.", "The values with spin–orbit coupling rest on a further run, with no atom moved. All the others leave it out.", "The hull is built from a list of measured and predicted phases of these elements, in the same method. Most of those were relaxed by a learned potential and then loosely by DFT, which in a few left the potential's cell as it was.", "A label such as Sb1 counts that element's sites, in the structure's order.", "The formation energy is relative to rhombohedral Sb and trigonal Se.", "Our list of phases has no other structure of this formula, so none was compared."], "caution": "Some of these results are doubtful; see the notes after them.", "values": {"formation_energy_eV_per_atom": -0.094, "energy_above_hull_meV_per_atom": 18, "cohesive_energy_eV_per_atom": 2.87, "band_gap_eV": 0.0, "states_at_fermi_level_per_eV_per_atom": 0.08, "unenhanced_sommerfeld_coefficient_mJ_per_K2_per_mol_of_atoms": 0.18, "density_g_per_cm3": 6.31, "volume_Å3_per_atom": 29.45, "magnetic_order": "none", "formation_energy_with_spin_orbit_eV_per_atom": -0.091, "band_gap_with_spin_orbit_eV": 0.0, "states_at_fermi_level_with_spin_orbit_per_eV_per_atom": 0.07, "dimensions_of_bonding": 2, "is_polar": false, "nearest_neighbours_Å": {"Sb–Se": 2.84, "Sb–Sb": 2.89}, "neighbours": {"Sb1": "3 Sb at 2.89 Å and 3 Se at 3.45 Å", "Sb2, Sb3 and Sb5": "6 Sb (3 at 2.89 and 3 at 3.42 to 3.43 Å) [octahedron, uneven bonds, angles 76 to 94°]", "Sb4": "6 Se (3 at 2.84 and 3 at 3.01 Å) [SbSe₆ octahedron, angles 87 to 96°]", "Se1": "6 Sb at 3.01 Å [SeSb₆ octahedron]", "Se2": "6 Sb (3 at 2.84 and 3 at 3.45 Å) [SeSb₃ trigonal pyramid]"}, "lowest_mixture_of_other_formulas": [{"formula": "Sb", "share_of_atoms": 0.615}, {"formula": "Sb2Se3", "space_group": "Pnma", "share_of_atoms": 0.385, "formation_energy_eV_per_atom": -0.289, "structure_is_from": "the Materials Project"}], "energy_above_that_mixture_meV_per_atom": 18}, "structure": {"cell": {"a": 4.228, "c": 74.199}, "sites": [["Sb", "6c", 0, 0, 0.0761], ["Sb", "6c", 0, 0, 0.1505], ["Sb", "6c", 0, 0, 0.2363], ["Sb", "6c", 0, 0, 0.3097], ["Sb", "6c", 0, 0, 0.4629], ["Se", "3a", 0, 0, 0], ["Se", "6c", 0, 0, 0.3766]], "relaxed_in": "r²SCAN+rVV10", "before_relaxation": {"source": "a calculated one, made by putting other elements into a structure from the Materials Project or the Crystallography Open Database and relaxing it with the learned potential PET-OMat", "space_group": "R-3m", "cell": {"a": 4.298, "c": 75.362}, "sites": [["Sb", "6c", 0, 0, 0.0774], ["Sb", "6c", 0, 0, 0.1506], ["Sb", "6c", 0, 0, 0.2355], ["Sb", "6c", 0, 0, 0.31], ["Sb", "6c", 0, 0, 0.4636], ["Se", "3a", 0, 0, 0], ["Se", "6c", 0, 0, 0.3758]]}}, "notes_on_the_results": {"notes": ["The states at the Fermi level are averaged over about 0.1 eV. Its bands overlap so little that this average may be what gives it most of them, so they and the Sommerfeld coefficient are only rough.", "Through its 3 Se, Sb1 shares edges with 3 Sb, and corners with 9 Sb (Sb–Se–Sb 76 to 166°). Through its 6 Se, Sb4 shares edges with 12 Sb, and corners with 6 Sb (Sb–Se–Sb 166 to 180°).", "The strongest bonds, judged by their lengths, form layers, and the shortest contact between those is Sb–Sb at 3.42 Å.", "No moments survive from a start with parallel spins.", "It has no gap, as the valence and conduction bands overlap, by at least 0.14 eV.", "With spin–orbit coupling it has no gap, as the valence and conduction bands overlap by at least 0.10 eV. Without it there is none, as they overlap by at least 0.14 eV. The two overlaps come from different k-points, so a change in them needn't all be the coupling's.", "Its bands, in r²SCAN+rVV10, touch or overlap only slightly, and that functional can close a real gap."]}, "run_times": {"relaxation_and_ground_state": ["The learned potential PET-MAD, first guess at the structure, which DFT may not use (13 atoms): 12 s on 4 vCPUs (AMD EPYC).", "r²SCAN+rVV10 single point (13 atoms, 49 k-points, spin-polarised): 3 s on one H100 GPU.", "r²SCAN+rVV10 single point, 2 runs (13 atoms, 100 k-points, light settings): 7 s and 27 s (spin-polarised) on 4 vCPUs (Intel Xeon).", "r²SCAN+rVV10 relaxation, 2 runs (13 atoms): 32 s (289 k-points, 5 steps) and 45 s (121 k-points, 10 steps) on 4 vCPUs (Intel Xeon 6975P-C).", "r²SCAN+rVV10 relaxation (13 atoms, 121 k-points, 2 steps): 10 s on 16 vCPUs (AMD EPYC).", "r²SCAN+rVV10 single point with band energies, 4 runs (13 atoms, 169 k-points): from 23 s (bands at 15 k-points) to 64 s (bands at 270 k-points) on 4 vCPUs, summing to 2.4 min.", "r²SCAN+rVV10 single point with density of states (13 atoms, 49 k-points, 392-point k-mesh for the density of states): 62 s on 4 vCPUs (Intel Xeon Platinum 8488C).", "r²SCAN+rVV10+SOC single point with density of states (13 atoms, 49 k-points, 392-point k-mesh for the density of states): 2.4 min on 16 vCPUs (Intel Xeon Platinum 8488C).", "r²SCAN+rVV10+SOC single point with band energies (13 atoms, 49 k-points, bands at 11 k-points): 44 s on 4 vCPUs (Intel Xeon 6975P-C).", "Together these used 66 vCPU-minutes and 3 s of an H100."]}}